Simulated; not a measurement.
{"formula": "Sr6Pt2Ag", "space_group": "P-31m", "property": "electric field gradients and quadrupole couplings", "method": {"name": "r²SCAN", "program": "dft", "known_error": "These runs use's own PAW data, which differ from the ground state's."}, "notes": ["The gradients are for atoms at rest. Vzz is the tensor's principal value of largest size. A coupling is the size of eQVzz/h, for the isotope's tabulated quadrupole moment Q (Stone, IAEA, INDC(NDS)-0833, 2021).", "Spin–orbit coupling is left out, which can move the gradients at and beside Pt. In our tests it moved some heavy elements' by next to nothing, and Bi's in Bi₂Se₃ by over half.", "We haven't compared a gradient at Pt with measurement, so the known error doesn't cover it."], "caution": "Some of these results are doubtful; see the notes after them.", "structure": {"cell": {"a": 7.573, "c": 7.215}, "sites": [["Sr", "6k", 0.3454, 0, 0.2348], ["Pt", "2c", "1/3", "2/3", 0], ["Ag", "1b", 0, 0, 0.5]], "relaxed_in": "r²SCAN", "starting_structure": "a calculated one from the Alexandria database"}, "values": {"sites": {"Sr": {"Vzz_1e21_V_per_m2": 4.81, "asymmetry": 0.77, "isotope": "87Sr", "quadrupole_coupling_size_MHz": 35.5, "highest_NQR_line_MHz": 5.62}, "Pt": {"Vzz_1e21_V_per_m2": 0.66, "asymmetry": 0.0, "Vzz_axis": "along c"}, "Ag": {"Vzz_1e21_V_per_m2": -0.17, "asymmetry": 0.0}}}, "ground_state": {"method": "r²SCAN", "program": "dft", "energy_above_hull_meV_per_atom": 38, "magnetic_order": "none"}, "notes_on_the_results": {"notes": ["By Löwdin's projections in the DFT code, Pt's d orbitals hold 9.23 electrons, and dxy + dx²−y² − (dxz + dyz)/2 − dz² is 0.00, with z along the axis of Vzz. These counts move charge from anions to cations, so they compare only between sites with like neighbours, and to about 0.03 electron. A positive imbalance makes Vzz more positive, but uneven p orbitals, which aren't counted, often outweigh it.", "The gradient at Pt is what is left of large parts that cancel.", "At Sr and Ag, a coarser mesh of k-points may change the gradient by up to a quarter, or by 0.04 × 10²¹ V/m² where it is small."]}, "run_times": {"this_property": ["r²SCAN single point with electric field gradients (9 atoms, 1,200 k-points): 3.5 min on 4 vCPUs (Intel Xeon).", "r²SCAN single point with electric field gradients on a coarser k-mesh as a check (9 atoms, 9×9×9 k-mesh): 1.8 min on 4 vCPUs (Intel Xeon).", "r²SCAN single point (9 atoms, 7×7×7 k-mesh): 31 s on 4 vCPUs (AMD EPYC).", "Together these used 23 vCPU-minutes."]}}